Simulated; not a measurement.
{"film": "NiAl", "face": "NiAl(100)", "precursor": "Ni(CO)4", "co_reactants": ["Al(C2H5)3"], "about": "A calculated cycle of thermal atomic layer deposition (ALD), in growth on one face of the film itself, so it says nothing of nucleation on another material. Its values are calculated, and use a measurement only where they say so. The precursor and the process may never have been tried, and volatility wasn't calculated. * marks an adsorbed species, (g) a gas and (s) a solid. Formulas show which atoms are joined, and no multiple bonds.", "caveat": "In rev-vdW-DF2's tests of this slab with Cl, CO and an adatom, a finer k-mesh than the energies' moved an energy of adsorption by up to 0.02 eV (1.4%), a wider cell (where the site was the same) by 0.007 eV (0.4%), and more held layers by 0.03 eV (1.9%), where the percentages are of those energies' mean size.", "series": ["Thermal ALD on NiAl(100) with Al(C2H5)3, in which the metal's precursor changes", "Thermal ALD on NiAl(100) from Ni(CO)4, in which the co-reactant changes", "Thermal ALD from Ni(CO)4 and Al(C2H5)3, in which the film or its face changes"], "conditions": "Ni(CO)4 at 10 Pa for 2 s, then Al(C2H5)3 at 100 Pa for 10 s, each followed by 5 s in vacuum. Single Al(C2H5)3 units are in equilibrium with larger molecules, which are taken to land as such units with no barrier.", "method": {"slab": "The slab was cut from the crystal at rev-vdW-DF2's lattice (a = 2.881 Å), and is 8.6 Å thick, with its lowest 57% of atoms held and Al outermost. In rev-vdW-DF2 its surface energy is 26% above that of the lowest face that was tried, (110), at chemical potentials midway between those of the film's equilibria with its two neighbouring solids.", "dft": "Plane-wave PAW DFT in our DFT code. Each adsorbed fragment and each step was calculated alone on a slab about 11 to 14 Å wide. Learned potentials proposed poses and paths, and rev-vdW-DF2 gave the structures and the adsorbates' harmonic vibrations. r²SCAN+rVV10, optB88-vdW and RPBE are single points on those. optB88-vdW is close kin to rev-vdW-DF2, so their agreement shows little. RPBE has no dispersion, and can leave a molecule unbound on those structures, which acts as a false barrier to its landing, so its kinetics means little for bulky precursors.", "network": "The steps were listed by rule: the loss of each ligand, the scissions of small fragments, chosen transfers of H and of ligands, and the ways to volatile products. A step outside that list may be faster. A metal complex or silane that any of our cycles doses is taken only in the pose in which it lands, even where a step makes it on the face. Some have a form that is lower by 0.2 to about 2 eV, so such a step can be far too slow. No step here joins C* to C2*, which can matter. The co-reactant by itself runs on all this cycle's steps, which depend on the precursor's ligands, so its own deposit, and whether growth counts as self-limited, can differ greatly between cycles on one face.", "rates": "Harmonic transition-state theory, on the adsorbates' own modes less a saddle's lowest, with those under 50 cm⁻¹ raised to that, and ideal gases with their full entropy. There's no tunnelling, and equivalent paths count once. Diffusion and a molecule's landing in its adsorbed state are assumed to have no barrier. An atom joins or leaves a solid, with no barrier, as a bare adatom. On a flat face a lone one usually lies well above the solid, so the last ligand may leave more easily at a real step or island. A metal atom can also do so with one of the face's O, as at a kink, and in a further run with one halogen. Either can give etching, which may or may not be real. Where DFT's layers of a compound film's own elements, or of Al or Zn, gather into islands, atoms also pass straight between those and the solids, which can speed etching as well as growth, though a step's values are a lone adatom's. Other atoms first have to leave theirs.", "simulation": "Our own mean-field rate equations, with 15 sites a nm² and nothing fitted to measurements, ran from the clean face for up to 100 cycles. Residues can go on building up for thousands, so even a growth that isn't marked as still changing may later fall, or stop. By-products never return, one with a metal, Si or B but no C or H leaves no faster than its vapour pressure in that functional allows (where it isn't also a reactant, and the calculated solids and 100 Pa of O2 can make it up; RPBE's is often many powers of ten above the others', and can give false etching), and the face keeps its structure. In a cycle, residues stay on top and block the face, and a solid that their chemical potentials favour is only noted. The precursor was also run by itself, on the steps that all its cycles on this face share, and once more with its metal's carbides, nitrides, oxides and phosphides free to grow and one atomic layer of the film within reach. Any carbon of its own can also become graphite, with no barrier, in a third such run, and in no other. In those three its own O, and its N except on a nitride, are crowded as its other fragments are. No other solid has a surface of its own, so the model can miss the growth of an oxide that ends a real window. The cycles ended sooner only where they repeated exactly, or were very slow to integrate. Any others are marked as still changing if their deposit varied by over 5% plus 0.005 atoms a nm² in the last 30, unless they swing. A swing's mean can depend on the time steps. The metal and each calculated compound of the film's two elements can grow, with no barrier to nucleation or to mixing, though a bare metal atom reaches a compound only through its pure solid, and one atomic layer of the earlier film can react in each cycle, or in the whole of a reactant's run by itself. Many windows rest on that depth. Bare foreign adatoms that are under 1e-20 a site name no solid, unless the face also holds islands of them, or bare carbon chains.", "crowding": "A fragment's binding weakens as in DFT's layers of it, or of one with the same two or more atoms other than H, and steeply beyond the densest, which a small cell can make too sharp for a large ligand. Any other, and NH3, is raised by the layer's spreading pressure times its van der Waals footprint, and if it's volatile by at most its binding. Any attraction in DFT's layers is left out, unless single atoms gather into islands. A gas with a calculated vapour pressure counts as volatile above 1e-4 Pa, a sharp switch that can itself start or stop the growth. Only this cycle's own layers lend their curves, so another cycle on this face may crowd the same fragment differently. A molecule that may lie on top of the layer takes almost no room, so one that evaporates slowly can pile up past a layer. A metal complex's saddle is raised as its reactants are, and any other by the mean of its two sides. There are no hydrogen bonds between unlike species, so NH3 and H2O are hindered too much. In 5678 of our rev-vdW-DF2 calculations of a fragment or a saddle in a layer of another, made after this rule was chosen, the mean rise was 0.52 eV, and 0.80 eV by this rule, whose mean error was 0.50 eV (77% of the rises' mean size). 40% of those layers were of O, CO, Cl or F, and 75% on pure metals. A full layer can jam, since a step's products need their whole size in it, which can give a false lack of growth. Growth can be very sensitive to those sizes: making one residue 7% smaller cut one cycle's a hundredfold, and giving fragments that differ only in H their own sizes, in place of one, moved some onsets by over 200 K, in several functionals alike. The model also assumes that H crowds only H, that bare metal atoms crowd only each other, that a co-reactant's own O, N, halogen, Si, B, Al or Zn species crowd only each other (but for O beside a halide or oxide precursor), and that all the rest crowd each other. In DFT's layers those groups do crowd each other. The assumption stands in for a real layer's defects and for reactions on top of it, so the groups' amounts can add up to more than a real face holds. One further run has a single group."}, "checks_against_measurements": ["This model missed our pass mark against published processes (70% of each outcome right, and temperatures within 50 K, better than guessing their median and 75% in order). So did an earlier version, whose cases guided its changes. It ran at its own doses, on flat faces, and is fitted to no case, but wasn't built blind to any. Growth counted, self-limited or not, at any temperature that the paper tried, unless one foreign solid stayed favoured. The figures are rev-vdW-DF2's. Its new cases are too few for a pass. Of 6 processes that grew the metal, it grew it in 3, but all of those are just old cases with one more dose. In 6 that grew an oxide or a nitride, it grew no metal, but nothing else either. For 7 precursors, its temperatures of decomposition were a mean 219 K from the published ones (42% of the absolute temperature; +162 K with its sign), or 120 K (23%; +40 K) if their carbon can become graphite, against 85 K for guessing their median. Many of the published ones are only upper bounds, and one is disputed. On the old cases, which are no test of the changes, it grew the metal in 19 of the 24 that did (RPBE in 4, and rev-vdW-DF2 in 2 if every adsorbate crowds every other), and wrongly in 3 of the 11 that didn't. It was off by 78 K (16%; +58 K) in 18 lowest reported temperatures of growth, against 47 K for guessing, and by 267 K (50%; +255 K) in 8 of decomposition, or 126 K (24%; +37 K) with graphite, against 86 K. Temperatures outside 50 to 650 °C count as those ends, and without graphite 9 of the 15 precursors didn't decompose below 650 °C. Most of the processes that grew the metal burn the ligands of Ru, Rh or Ir, and none confirms the model's growth from a chloride, or of a silicide or an aluminide.", "The model also missed our pass mark on published processes for Co, Cu, Ni, Pt, W and four nitrides, with no silicide or aluminide among them. They were listed beforehand, but the model was then changed after runs on closely related cycles, and a few weren't calculated. In rev-vdW-DF2 it grew the metal in 13 of 15 that did (7 if every adsorbate crowds every other, and 4 in RPBE), though two of those were only a Cu precursor's own decomposition. The count stayed at 13 until more of nitrogen's steps were added, which made it 14, but that came after these results had been seen, so the gain is no test. It grew the metal in just 2 of 12 more that had been set aside as poorer tests. It grew a conducting nitride in 2 of 10 that did, and only from 450 °C. Of 28 that gave an oxide, another nitride or nothing, it wrongly grew the conductor in 11 (4 with that crowding), and nothing in 14. With O₂ or O₃ as the only co-reactant, all 12 processes of Co, Cu, Ni and W really gave oxides, but it gave the metal in 7. It was off by a mean 122 K (23% of the absolute temperature; +89 K with its sign) in 11 lowest reported temperatures of growth, most of all on the nitrides, against 79 K for guessing their median. In 11 temperatures of decomposition, many only bounds and none on Cu or Ni, it was off by 264 K (51%; +264 K), or 135 K (26%; +84 K) with graphite, against 66 K. Those figures count as 650 °C the 2 that didn't grow below that, and the 7 that didn't decompose (1 with graphite).", "Against the tabulated enthalpies of 26 whole reactions of 12 precursors (halides, carbonyls and RuO₄), for each molecule of precursor, the mean absolute error was 1.57 eV (47% of the mean size) in rev-vdW-DF2, 1.59 (47%) in r²SCAN+rVV10, 1.94 (57%) in optB88-vdW and 1.76 (52%) in RPBE. Every one was too far uphill in every method, so the methods' spread doesn't show this error. VASP repeated three of them in all but RPBE, and was a further 0.05 to 0.36 eV uphill (2% to 13% of the error). In rev-vdW-DF2, 93 differences between them of over 0.3 eV (5.1 on average) were 15% off, and 95% had the right sign. So rev-vdW-DF2 missed our pass mark (0.5 eV and 15%). For 3 that burn two precursors' ligands, the mean absolute error was 5.53 eV (8.9% of the mean size) in rev-vdW-DF2, 4.46 (7.1%) in r²SCAN+rVV10, 5.67 (9.1%) in optB88-vdW and 4.88 (7.8%) in RPBE. So rev-vdW-DF2 missed our pass mark (the same).", "Against 15 barriers of small molecules on Ru, Rh, Ir and NiAl, derived from measurements (three are those of functionals that match molecular beams, one of them RPBE), the mean absolute error was 0.41 eV (46% of the mean size) in rev-vdW-DF2, 0.50 (55%) in r²SCAN+rVV10, 0.35 (39%) in optB88-vdW and 0.16 (18%) in RPBE. On average rev-vdW-DF2 put the 7 from the gas 0.56 eV (77%) too low, the 5 splittings on the surface 0.29 eV (31%) too low and the 3 recombinations 0.28 eV (22%) too high. In rev-vdW-DF2, 29 differences between them of over 0.2 eV (0.87 on average) were 58% off, and 86% had the right sign. So rev-vdW-DF2 missed our pass mark (0.2 eV and 25%, with differences under 50% off and 85% right in sign). RPBE met it. Trends between faces are barely tested. No measured case had a halogen, a precursor or a large ligand, or was on Mo or a silicide.", "Against 9 binding energies of H, O and small molecules on Ru, Rh and Ir, derived from measurements, the mean absolute error was 0.33 eV (29% of the mean size) in rev-vdW-DF2, 0.49 (43%) in r²SCAN+rVV10, 0.33 (29%) in optB88-vdW and 0.29 (25%) in RPBE. In rev-vdW-DF2, all of them were too strong. RPBE's error is mostly that of NH₃ and two alkanes, which it binds too weakly or not at all. In rev-vdW-DF2, 7 differences between them of over 0.2 eV (0.61 on average) were 25% off, and 100% had the right sign. So rev-vdW-DF2 missed our pass mark (0.2 eV and 25%, with differences under 50% off and 85% right in sign). Trends between faces are barely tested. No measured case had a halogen, a precursor or a large ligand, or was on Mo or a compound."], "this_network": {"fragments": 40, "steps": {"with a saddle": 54, "with no saddle on their lowest proposed path": 3, "with an estimated top": 3}, "layers": 13}, "how_steps_are_given": "Each functional's list is the reaction energy and the barrier (electronic, in eV), and log10 of the rate constant per second at 200, 300 and 400 °C. All are for the bare face, and count from reactants that lie apart, so crowding changes them. A rate is the constant times each reactant's coverage, and a landing's is for one site at its dose's pressure. The bonds and the prefactor are rev-vdW-DF2's, and the prefactor goes with the electronic barrier at 300 °C. The lists of fastest steps rank only scissions, chosen transfers and desorption, and not additions or most other reverse steps, which may be faster.", "cycle": {"simulation": "rev-vdW-DF2's at 100 °C", "outcome": "growth, with solid C favoured; the co-reactant by itself, from the clean face, goes on depositing its own metal", "its last cycle's balance for each Ni atom, to two figures, without traces but with side reactions, which an endless supply of gas can make huge": "1.4 Al(C2H5)3(g) + Ni(CO)4(g) → 0.29 Ni2Al3(s) + 0.1 Ni3Al4(s) + 0.1 NiAl(s) + 4.1 C2H4(g) + 0.13 C2H6(g) + 4 CO(g) + 2 H2(g)", "route": "One closed route along that cycle's net flows, for one unit of Ni2Al3. Others run beside it, so its net reaction needn't be the balance.", "net": {"reaction": "3 Al(C2H5)3(g) + 2 Ni(CO)4(g) → Ni2Al3(s) + 9 C2H4(g) + 8 CO(g) + 9/2 H2(g)", "electronic energy, and free energy at 200, 300 and 400 °C with each gas at 1 bar, in eV": {"rev-vdW-DF2": [10.54, -1.31, -3.44, -5.54], "r²SCAN+rVV10": [11.68, -0.17, -2.3, -4.4], "optB88-vdW": [10.52, -1.33, -3.45, -5.56], "RPBE": [9.27, -2.58, -4.71, -6.81]}, "agreement": "The functionals agree on the sign at 300 °C, where they differ by up to 2.41 eV, or 69% of its mean size.", "by_other_methods": {"about": "Enthalpy at 298 K, partly from measurement. The gases and the solid's free atoms are in each method, in Gaussians, with rev-vdW-DF2's vibrations. The atoms condense by their elements' measured enthalpies of sublimation (CRC Handbook, 2000), and a compound forms from its elements in rev-vdW-DF2. It has no spin–orbit coupling, whose lowering of a heavy atom would put deposition further downhill. No rate or simulation uses it. Against the tabulated enthalpies of 12 reductions of gaseous halides and oxides by H₂, the mean absolute error was 0.46 eV (20% of the mean size) in ωB97M-V, 0.55 (23%) in ωB97M(2) and 0.35 (15%) in CCSD(T). So ωB97M-V missed our pass mark (0.5 eV and 15%). On the 26 reactions by which the slabs' methods were checked, the mean absolute error was 0.72 eV (21% of the mean size) in ωB97M-V, 0.85 (25%) in ωB97M(2) and 0.32 (9.4%) in CCSD(T). On the 3 that burn ligands, the mean absolute error was 1.68 eV (2.7% of the mean size) in ωB97M-V, 1.68 (2.7%) in ωB97M(2) and 0.32 (2.1%) in CCSD(T) (on the 1 that gave a value). No scored case had Rh or Ir. The double hybrid ωB97M(2) can break down on Ni and Co complexes: it gives 4.0 eV for Ni(CO)4 → Ni + 4 CO, over twice CCSD(T)'s 1.9. No scored case had Co.", "enthalpy_at_25_°C_eV": {"CCSD(T)": 7.43, "ωB97M-V": 6.02, "ωB97M(2)": 12.45}}}, "doses": [{"dose": "Ni(CO)4", "sum": "2 Ni(CO)4(g) → 2 Ni(CO)* + 6 CO(g)", "steps": [{"step": "Ni(CO)4(g) → Ni(CO)4*", "times": "2", "rev-vdW-DF2": [-2.13, 0.0, 3.8, 3.7, 3.7], "r²SCAN+rVV10": [-2.44, 0.0, 3.8, 3.7, 3.7], "optB88-vdW": [-2.21, 0.0, 3.8, 3.7, 3.7], "RPBE": [-0.58, 0.0, 3.8, 3.0, 2.3]}, {"step": "Ni(CO)4* → Ni(CO)3* + CO*", "times": "2", "note": "Its lowest proposed path had no saddle. Any further barrier is the height of a pose on that path over the lowest one.", "rev-vdW-DF2": [-1.05, 0.0, 13.0, 13.1, 13.1], "r²SCAN+rVV10": [-1.05, 0.05, 12.6, 12.7, 12.8], "optB88-vdW": [-1.03, 0.0, 13.0, 13.1, 13.1], "RPBE": [-1.06, 0.0, 13.0, 13.1, 13.1], "log10_prefactor": 13.1}, {"step": "Ni(CO)3* → Ni(CO)2* + CO*", "times": "2", "rev-vdW-DF2": [-1.46, 0.01, 12.5, 12.5, 12.5], "r²SCAN+rVV10": [-1.73, 0.0, 12.6, 12.6, 12.6], "optB88-vdW": [-1.47, 0.02, 12.4, 12.4, 12.5], "RPBE": [-1.16, 0.0, 12.6, 12.6, 12.6], "bonds_at_the_saddle": "Ni–C 2.12 Å", "log10_prefactor": 12.6}, {"step": "Ni(CO)2* → Ni(CO)* + CO*", "times": "2", "rev-vdW-DF2": [-0.27, 0.73, 5.2, 6.6, 7.5], "r²SCAN+rVV10": [-0.2, 0.92, 3.3, 4.9, 6.1], "optB88-vdW": [-0.36, 0.66, 6.0, 7.2, 8.0], "RPBE": [0.09, 0.73, 5.2, 6.6, 7.5], "bonds_at_the_saddle": "Ni–C 2.69 Å", "log10_prefactor": 13.0}, {"step": "CO* → CO(g)", "times": "6", "rev-vdW-DF2": [1.83, 1.83, -2.1, 1.2, 3.5], "r²SCAN+rVV10": [2.04, 2.04, -4.4, -0.7, 1.9], "optB88-vdW": [1.85, 1.85, -2.3, 1.0, 3.4], "RPBE": [1.1, 1.1, 5.6, 7.6, 8.9], "log10_prefactor": 17.3}]}, {"dose": "Al(C2H5)3", "sum": "3 Al(C2H5)3(g) + 2 Ni(CO)* → Ni2Al3(s) + 9 C2H4(g) + 2 CO(g) + 9/2 H2(g)", "steps": [{"step": "Al(C2H5)3(g) → Al(C2H5)3*", "times": "3", "rev-vdW-DF2": [-1.5, 0.0, 4.9, 4.8, 4.8], "r²SCAN+rVV10": [-1.7, 0.0, 4.9, 4.8, 4.8], "optB88-vdW": [-1.53, 0.0, 4.9, 4.8, 4.8], "RPBE": [-0.19, 0.0, 0.9, 0.8, 0.7]}, {"step": "Al(C2H5)3* → Al(C2H5)2* + C2H5*", "times": "3", "note": "Its lowest proposed path had no saddle. Any further barrier is the height of a pose on that path over the lowest one. In DFT further bonds parted beyond its top.", "rev-vdW-DF2": [-1.06, 0.0, 13.0, 13.1, 13.1], "r²SCAN+rVV10": [-1.05, 0.0, 13.0, 13.1, 13.1], "optB88-vdW": [-1.06, 0.0, 13.0, 13.1, 13.1], "RPBE": [-1.25, 0.0, 13.0, 13.1, 13.1], "log10_prefactor": 13.1}, {"step": "Al(C2H5)2* → Al(C2H5)* + C2H5*", "times": "3", "rev-vdW-DF2": [-0.82, 0.1, 11.3, 11.5, 11.6], "r²SCAN+rVV10": [-0.79, 0.21, 10.2, 10.6, 10.8], "optB88-vdW": [-0.87, 0.07, 11.6, 11.8, 11.9], "RPBE": [-1.02, 0.09, 11.5, 11.6, 11.7], "bonds_at_the_saddle": "Al–C 2.99 Å", "log10_prefactor": 12.4}, {"step": "Al(C2H5)* → Al* + C2H5*", "times": "3", "rev-vdW-DF2": [-0.29, 0.66, 5.3, 6.5, 7.3], "r²SCAN+rVV10": [-0.33, 0.71, 4.9, 6.1, 7.0], "optB88-vdW": [-0.28, 0.71, 4.9, 6.1, 7.0], "RPBE": [0.02, 1.06, 1.1, 3.0, 4.3], "bonds_at_the_saddle": "Al–C 2.70 Å", "log10_prefactor": 12.4}, {"step": "C2H5* → C2H4* + H*", "times": "9", "rev-vdW-DF2": [-0.39, 1.01, 2.9, 4.5, 5.6], "r²SCAN+rVV10": [-0.39, 1.05, 2.6, 4.2, 5.3], "optB88-vdW": [-0.44, 1.07, 2.3, 4.0, 5.1], "RPBE": [-0.24, 1.19, 1.1, 3.0, 4.3], "bonds_at_the_saddle": "C–H 1.57 Å", "log10_prefactor": 13.4}, {"step": "C2H4* → C2H4(g)", "times": "9", "rev-vdW-DF2": [1.8, 1.8, -2.3, 0.9, 3.2], "r²SCAN+rVV10": [1.92, 1.92, -3.7, -0.2, 2.2], "optB88-vdW": [1.85, 1.85, -2.9, 0.5, 2.8], "RPBE": [1.25, 1.25, 3.5, 5.8, 7.3], "log10_prefactor": 16.7}, {"step": "Ni(CO)* → Ni* + CO*", "times": "2", "rev-vdW-DF2": [0.23, 1.1, 1.2, 3.2, 4.6], "r²SCAN+rVV10": [0.27, 1.28, -0.7, 1.7, 3.3], "optB88-vdW": [0.16, 1.06, 1.6, 3.6, 4.9], "RPBE": [0.59, 1.1, 1.2, 3.2, 4.6], "bonds_at_the_saddle": "Ni–C 2.65 Å", "log10_prefactor": 12.9}, {"step": "CO* → CO(g)", "times": "2", "values": "as above"}, {"step": "2 H* → H2*", "times": "9/2", "rev-vdW-DF2": [1.0, 1.2, 0.7, 2.9, 4.5], "r²SCAN+rVV10": [1.13, 1.35, -0.9, 1.6, 3.4], "optB88-vdW": [1.07, 1.28, -0.2, 2.2, 3.9], "RPBE": [0.84, 1.16, 1.1, 3.3, 4.8], "bonds_at_the_saddle": "H–H 0.83 Å", "log10_prefactor": 13.5}, {"step": "H2* → H2(g)", "times": "9/2", "rev-vdW-DF2": [0.04, 0.04, 11.3, 11.2, 11.1], "r²SCAN+rVV10": [0.03, 0.03, 11.4, 11.3, 11.2], "optB88-vdW": [0.05, 0.05, 11.2, 11.1, 11.0], "RPBE": [0.0, 0.0, 11.7, 11.5, 11.4], "log10_prefactor": 11.5}, {"step": "Ni* → Ni(s)", "times": "2", "reaction_energy_eV": {"rev-vdW-DF2": 0.21, "r²SCAN+rVV10": -0.05, "optB88-vdW": 0.28, "RPBE": 0.38}}, {"step": "1/3 Ni(s) + Al* → 1/3 NiAl3(s)", "times": "6", "reaction_energy_eV": {"rev-vdW-DF2": -0.03, "r²SCAN+rVV10": -0.04, "optB88-vdW": 0.03, "RPBE": -0.04}}, {"step": "2/3 NiAl3(s) → 1/3 Ni2Al3(s) + Al*", "times": "3", "reaction_energy_eV": {"rev-vdW-DF2": -0.45, "r²SCAN+rVV10": -0.46, "optB88-vdW": -0.53, "RPBE": -0.43}}]}]}, "competing_reactions": {"fastest_steps_of_each_reactant_and_ligand": {"Ni(CO)4*": [{"step": "Ni(CO)4* → Ni(CO)3* + CO*", "values": "as above"}, {"step": "Ni(CO)4* → Ni(CO)4(g)", "rev-vdW-DF2": [2.13, 2.13, -3.7, 0.2, 2.9], "r²SCAN+rVV10": [2.44, 2.44, -7.0, -2.5, 0.6], "optB88-vdW": [2.21, 2.21, -4.6, -0.5, 2.3], "RPBE": [0.58, 0.58, 12.8, 13.1, 13.1], "log10_prefactor": 18.9}], "Al(C2H5)3*": [{"step": "Al(C2H5)3* → Al(C2H5)2* + C2H5*", "values": "as above"}, {"step": "Al(C2H5)3* → Al(C2H5)3(g)", "rev-vdW-DF2": [1.5, 1.5, 3.0, 5.6, 7.5], "r²SCAN+rVV10": [1.7, 1.7, 0.9, 3.9, 6.0], "optB88-vdW": [1.53, 1.53, 2.7, 5.4, 7.3], "RPBE": [0.19, 0.19, 13.0, 13.1, 13.1], "log10_prefactor": 18.8}], "CO*": [{"step": "CO* → C* + O*", "rev-vdW-DF2": [-1.71, 0.45, 8.3, 9.1, 9.7], "r²SCAN+rVV10": [-1.8, 0.53, 7.5, 8.4, 9.1], "optB88-vdW": [-1.84, 0.38, 9.0, 9.7, 10.2], "RPBE": [-1.76, 0.46, 8.1, 9.0, 9.6], "bonds_at_the_saddle": "C–O 2.03 Å", "log10_prefactor": 13.0}, {"step": "CO* → CO(g)", "values": "as above"}], "C2H5*": [{"step": "C2H5* → C2H4* + H*", "values": "as above"}, {"step": "C2H5* → CH3CH* + H*", "rev-vdW-DF2": [-0.15, 1.28, 0.4, 2.5, 4.0], "r²SCAN+rVV10": [-0.12, 1.34, -0.3, 2.0, 3.5], "optB88-vdW": [-0.2, 1.32, -0.1, 2.1, 3.6], "RPBE": [-0.05, 1.38, -0.7, 1.6, 3.2], "bonds_at_the_saddle": "C–H 1.62 Å", "log10_prefactor": 13.7}, {"step": "C2H5* → CH2* + CH3*", "rev-vdW-DF2": [-0.59, 1.72, -4.5, -1.4, 0.7], "r²SCAN+rVV10": [-0.64, 1.81, -5.5, -2.2, 0.1], "optB88-vdW": [-0.67, 1.72, -4.5, -1.4, 0.7], "RPBE": [-0.54, 1.86, -5.9, -2.6, -0.3], "bonds_at_the_saddle": "C–C 2.16 Å", "log10_prefactor": 13.7}]}, "the_precursor_alone": {"about": "One dose and purge of the precursor on the clean face at 400 °C, in rev-vdW-DF2's simulation.", "gases_given_off_less_taken_up_per_nm2": {"CO(g)": 7000, "Ni(CO)4(g)": -1800}, "left_on_each_nm2": {"Ni*": 12, "O*": 5.2, "C*": 5.2}, "one_of_its_routes": "Ni(CO)4(g) → Ni(s) + 4 CO(g)", "steps": [{"step": "Ni(CO)4(g) → Ni(CO)4*", "values": "as above"}, {"step": "Ni(CO)4* → Ni(CO)3* + CO*", "values": "as above"}, {"step": "Ni(CO)3* → Ni(CO)2* + CO*", "values": "as above"}, {"step": "Ni(CO)2* → Ni(CO)* + CO*", "values": "as above"}, {"step": "Ni(CO)* → Ni* + CO*", "values": "as above"}, {"step": "CO* → CO(g)", "times": "4", "values": "as above"}, {"step": "Ni* → Ni(s)", "values": "as above"}]}, "by_thermodynamics": {"about": "Each reactant's most favourable overall reaction by itself or with the film, whatever its rate, among the calculated solids and this network's gases, by rev-vdW-DF2's free energy at 300 °C.", "Ni(CO)4": {"reaction": "49/6 NiAl(s) + Ni(CO)4(g) → 11/6 Ni5Al3(s) + 4/3 Al2O3(s) + 4 C(s)", "electronic energy, and free energy at 200, 300 and 400 °C with each gas at 1 bar, in eV": {"rev-vdW-DF2": [-13.51, -11.48, -11.09, -10.68], "r²SCAN+rVV10": [-14.37, -12.34, -11.94, -11.54], "optB88-vdW": [-14.27, -12.24, -11.84, -11.44], "RPBE": [-9.69, -7.66, -7.27, -6.86]}, "agreement": "The functionals agree on the sign at 300 °C, where they differ by up to 4.67 eV, or 44% of its mean size."}, "Al(C2H5)3": {"reaction": "2 NiAl(s) + Al(C2H5)3(g) → Ni2Al3(s) + 9/4 C(s) + 15/4 CH4(g)", "electronic energy, and free energy at 200, 300 and 400 °C with each gas at 1 bar, in eV": {"rev-vdW-DF2": [-2.68, -4.12, -4.39, -4.65], "r²SCAN+rVV10": [-2.75, -4.18, -4.45, -4.71], "optB88-vdW": [-2.64, -4.08, -4.34, -4.6], "RPBE": [-2.52, -3.95, -4.22, -4.48]}, "agreement": "The functionals agree on the sign at 300 °C, where they differ by up to 0.23 eV, or 5% of its mean size."}}, "decomposition_in_the_gas": {"method": "Single points in Gaussian bases in our DFT code, on PBE0-D3(BJ) structures, for the single steps that a search with the learned potential OrbMol-v2 found likeliest. Saddles have transition-state theory's rates, and bonds that break without one a ceiling, from rejoining at every collision. The rates are for 10 Pa of the vapour in 100 Pa of N2, and are forward ones alone, so less is lost where the products rejoin. Surfaces, chains and routes of several steps aren't counted, and can be far faster. Against 5 measured rates of silanes' and aluminium alkyls' eliminations at high pressure, the rates were off by a mean factor of 18.1 in ωB97M-V, 19.8 in PBE0-D3(BJ) and 86.0 in r²SCAN-D4. As free-energy barriers, in ωB97M-V, 8 differences between them of over 0.2 eV (0.68 on average) were 29% off, and 100% had the right sign. So ωB97M-V missed our pass mark (tenfold, with differences under 50% off and 85% right in sign). No transition metal's rate was checked, nor the slowing at low pressure. These rates aren't in the simulation.", "Ni(CO)4": {"fastest_at_400_°C": "Ni(CO)4 → Ni(CO)3 + CO", "doubts": ["Some of these results are doubtful; see the notes after them."], "log10 of a ceiling on the calculated channels' forward rate per second at 200, 300 and 400 °C": {"ωB97M-V": [4.4, 5.4, 6.0], "PBE0-D3(BJ)": [3.4, 4.7, 5.5], "r²SCAN-D4": [1.8, 3.6, 4.7], "ωB97M(2)": [0.3, 2.5, 3.9], "CCSD(T)": [2.6, 4.2, 5.1]}, "notes_on_the_results": {"doubts": ["ωB97M-V's energy of Ni(CO)4 → Ni(CO)3 + CO is 29 kJ/mol below CCSD(T)'s 131 (both electronic), so the main value is unsure."]}}, "Al(C2H5)3": {"fastest_at_400_°C": "Al(C2H5)3 → AlH(C2H5)2 + C2H4", "log10 of the calculated channels' forward rate per second at 200, 300 and 400 °C": {"ωB97M-V": [-1.5, 1.0, 2.8], "PBE0-D3(BJ)": [-0.8, 1.6, 3.3], "r²SCAN-D4": [0.5, 2.6, 4.2], "ωB97M(2)": [-2.0, 0.6, 2.4], "CCSD(T)": [-1.8, 0.8, 2.6]}}}}, "simulated_growth": {"about": "Simulated every 25 °C. Growth is the metal's atoms a nm² in the last cycle, and counts from 0.15. It's unlimited, as in chemical vapour deposition, if it's over 30 or if a dose of the precursor by itself still deposits over a quarter as much after 200 to 1,900 s of it, on the shared steps, which lack any traps or routes that this cycle's add. That deposit may then still be changing, by tenfold or more. What one reactant deposits otherwise is named at about that share, and etching is a net loss of the metal. Such rates assume an endless supply of gas. Self-limited growth needn't be saturated, since the cycle may clear the residues that stop a reactant by itself. A window is where growth is self-limited, the metal's share of the deposit is within 9 at.% of the film's, the precursor doesn't go on depositing with its residues, and no foreign solid is named. One is named only if it's favoured at the end of every dose (in unlimited growth, of the precursor's), among the elements and the incomplete set of compounds, nearly all binary, that were calculated. The face also has to hold over one atom a nm² of each of its foreign elements, even if only in whole ligands, so a solid may be favoured within a window too. Of several, the one that gains most for each of its atoms is named, though another may be more stable. Where the cycles swing, and no solid passes that test in all of them, one that passes it in over half of them is named. All four functionals put every checked deposition from a halide, a carbonyl or RuO4 too far uphill, by about half of its enthalpy's mean size, so a lack of growth, or etching, may be false even where they agree.", "doubt": "Any metal from the precursor by itself grows at this compound face's rates, though it would soon cover the face, so such growth may be false. The precursor's carbon has no sink in the model's main runs, so any that stays shuts the face, and limits the growth by assumption. A lack of deposition by the precursor alone, or a window's upper end, is therefore no sign that it's stable. In the other limit, if its carbon can also become graphite with no barrier, which may be too easy, the precursor alone first goes on depositing at 125 °C in rev-vdW-DF2. Only bare C atoms and chains become graphite, so any other fragments can jam the face, and delay that by over 100 K. In rev-vdW-DF2 at 250 to 400 °C a dose converts or removes nearly all of the main solid in the one layer within reach, so with a deeper reach it might go on. Near or below the simulated amounts of O*, DFT's layers rebuild the face or react, so their saturation is unsure, and a real face may go on reacting.", "rev-vdW-DF2": {"outcomes": {"50 °C": "no growth of NiAl, with solid C favoured", "75 °C": "no growth of NiAl, with solid C favoured; the co-reactant by itself, from the clean face, goes on depositing its own metal", "100 °C": "growth, with solid C favoured; the co-reactant by itself, from the clean face, goes on depositing its own metal", "125 to 175 °C": "unlimited growth, off the film's composition, with solid C favoured; the co-reactant by itself, from the clean face, goes on depositing its own metal; the precursor by itself deposits more if its residues can form Ni3C (which is unstable to its elements at 300 °C, and so stands for an impure film)", "200 °C": "unlimited growth, off the film's composition, with solid C favoured; the co-reactant by itself, from the clean face, goes on depositing its own metal", "225 °C": "unlimited growth, off the film's composition, with solid C favoured; the co-reactant by itself, from the clean face, goes on depositing its own metal; the precursor by itself deposits more if its residues can form Ni3C (which is unstable to its elements at 300 °C, and so stands for an impure film)", "250 °C": "unlimited growth, off the film's composition, with solid C favoured; a dose converts or removes nearly all of the main solid within reach, so the amounts may depend on that assumed depth; the co-reactant by itself, from the clean face, goes on depositing its own metal; the precursor by itself deposits more if its residues can form Ni3C (which is unstable to its elements at 300 °C, and so stands for an impure film)", "275 to 525 °C": "unlimited growth, off the film's composition, with solid C favoured; a dose converts or removes nearly all of the main solid within reach, so the amounts may depend on that assumed depth; the co-reactant by itself, from the clean face, goes on depositing its own metal", "550 to 650 °C": "unlimited growth, off the film's composition, with solid C favoured; the co-reactant by itself, from the clean face, goes on depositing its own metal"}, "°C": [100, 150, 200, 250, 300, 350, 400], "Ni in a cycle": [0.77, 2.1, 32, 260, 320, 240, 110], "Al in a cycle": [1.1, 26, 160, 800, 1200, 1600, 2200], "Ni from the precursor alone, with no sink for its carbon": [0.13, 5.1, 72, 95, 1.9, 8.2, 41], "the same if its residues can form solids": [0.16, 6.9, 73, 200, 7.0, 0.84, 0.36], "Ni from the precursor alone, if its residues can form solids, and its carbon graphite, with no barrier": [0.13, 5.5, 68, 200, 6.9, 0.84, 0.36], "atoms from Al(C2H5)3 alone, in one dose after a long exposure of the clean face": [5.7, 120, 1200, 1200, 4300, 11000, 21000], "still_changing_in_the_last_cycle": "125 to 175 and 225 to 450 °C", "C left in broken ligands by its first dose": [1.6, 2.3, 2.2, 2.5, 2.9, 4.8, 5.2], "at_75_°C_where_the_cycles_give_no_growth": {"left_on_each_nm2": {"Ni*": 5.9, "Al(C2H5)*": 4.3, "Ni(CO)*": 4.0, "H*": 3.6}, "most_limiting_step": "Ni(CO)* → Ni* + CO*, in the dose and purge of Al(C2H5)3. Its barrier on the bare face is 1.10 eV. Made ten times faster both ways, it raises the growth a few cycles later from 0.12 to 1.1, the most of 11 tried that pile up no residue. Over the last 20 of 200 more cycles the mean growth is 0.48 with that haste, and 0.12 without. It makes a bare adatom, which real growth may not need."}}, "r²SCAN+rVV10": {"outcomes": {"50 to 75 °C": "no growth of NiAl, with solid C favoured", "100 to 125 °C": "no growth of NiAl, with solid C favoured; the co-reactant by itself, from the clean face, goes on depositing its own metal", "150 to 275 °C": "unlimited growth, off the film's composition, with solid C favoured; the co-reactant by itself, from the clean face, goes on depositing its own metal; the precursor by itself deposits more if its residues can form Ni3C (which is unstable to its elements at 300 °C, and so stands for an impure film)", "300 to 325 °C": "unlimited growth, off the film's composition, with solid C favoured; a dose converts or removes nearly all of the main solid within reach, so the amounts may depend on that assumed depth; the co-reactant by itself, from the clean face, goes on depositing its own metal; the precursor by itself deposits more if its residues can form Ni3C (which is unstable to its elements at 300 °C, and so stands for an impure film)", "350 °C": "unlimited growth, off the film's composition, with solid C favoured; a dose converts or removes nearly all of the main solid within reach, so the amounts may depend on that assumed depth; the co-reactant by itself, from the clean face, goes on depositing its own metal", "375 to 400 °C": "unlimited growth, off the film's composition, with solid Al2O3 favoured; a dose converts or removes nearly all of the main solid within reach, so the amounts may depend on that assumed depth; the co-reactant by itself, from the clean face, goes on depositing its own metal", "425 °C": "unlimited growth, off the film's composition, with solid Al2O3 favoured; the co-reactant by itself, from the clean face, goes on depositing its own metal", "450 to 475 °C": "unlimited growth, off the film's composition, with solid C favoured; the co-reactant by itself, from the clean face, goes on depositing its own metal", "500 to 575 °C": "unlimited growth, off the film's composition, with solid Al2O3 favoured; the co-reactant by itself, from the clean face, goes on depositing its own metal", "600 to 650 °C": "unlimited growth, off the film's composition, with solid C favoured; the co-reactant by itself, from the clean face, goes on depositing its own metal"}, "°C": [100, 150, 200, 250, 300, 350, 400], "Ni in a cycle": [0.0053, 0.44, 1.7, 10, 140, 1200, 87], "Al in a cycle": [0.0054, 2.0, 36, 230, 1400, 9300, 3000], "Ni from the precursor alone, with no sink for its carbon": [0, 0.15, 1.9, 10, 110, 36, 27], "the same if its residues can form solids": [0, 0.18, 2.6, 17, 170, 100, 4.2], "Ni from the precursor alone, if its residues can form solids, and its carbon graphite, with no barrier": [0, 0.15, 2.6, 17, 170, 98, 4.2], "atoms from Al(C2H5)3 alone, in one dose after a long exposure of the clean face": [0.73, 24, 380, 3400, 15000, 39000, 88000], "still_changing_in_the_last_cycle": "175 to 200 and 300 to 525 °C", "C left in broken ligands by its first dose": [1.1, 1.5, 2.0, 2.7, 2.7, 2.7, 4.2], "at_125_°C_where_the_cycles_give_no_growth": {"left_on_each_nm2": {"Al(C2H5)*": 4.7, "Ni(CO)*": 4.1, "H*": 3.9, "Al*": 3.2}, "most_limiting_step": "Ni(CO)* → Ni* + CO*, in the dose and purge of Al(C2H5)3. Its barrier on the bare face is 1.28 eV. Made ten times faster both ways, it raises the growth a few cycles later from 0.058 to 0.53, the most of 10 tried that pile up no residue. Over the last 20 of 200 more cycles the mean growth is 0.53 with that haste, and 0.058 without. It makes a bare adatom, which real growth may not need."}}, "optB88-vdW": {"outcomes": {"50 °C": "no growth of NiAl, with solid C favoured", "75 °C": "self-limited growth, off the film's composition, with solid C favoured", "100 °C": "unlimited growth, off the film's composition, with solid C favoured; the co-reactant by itself, from the clean face, goes on depositing its own metal; the precursor by itself deposits more if its residues can form Ni3C (which is unstable to its elements at 300 °C, and so stands for an impure film)", "125 to 150 °C": "no growth of NiAl, with solid C favoured; the co-reactant by itself, from the clean face, goes on depositing its own metal; the precursor by itself deposits more if its residues can form Ni3C (which is unstable to its elements at 300 °C, and so stands for an impure film)", "175 to 200 °C": "unlimited growth, off the film's composition, with solid C favoured; the co-reactant by itself, from the clean face, goes on depositing its own metal; the precursor by itself deposits more if its residues can form Ni3C (which is unstable to its elements at 300 °C, and so stands for an impure film)", "225 to 250 °C": "unlimited growth, off the film's composition, with solid C favoured; a dose converts or removes nearly all of the main solid within reach, so the amounts may depend on that assumed depth; the co-reactant by itself, from the clean face, goes on depositing its own metal; the precursor by itself deposits more if its residues can form Ni3C (which is unstable to its elements at 300 °C, and so stands for an impure film)", "275 to 475 °C": "unlimited growth, off the film's composition, with solid C favoured; a dose converts or removes nearly all of the main solid within reach, so the amounts may depend on that assumed depth; the co-reactant by itself, from the clean face, goes on depositing its own metal", "500 to 650 °C": "unlimited growth, off the film's composition, with solid C favoured; the co-reactant by itself, from the clean face, goes on depositing its own metal"}, "°C": [100, 150, 200, 250, 300, 350, 400], "Ni in a cycle": [1.1, 0.1, 5.2, 41, 90, 70, 54], "Al in a cycle": [0.36, 0.3, 14, 120, 270, 400, 600], "Ni from the precursor alone, with no sink for its carbon": [0.32, 10, 28, 1.6, 0.2, 0.73, 5.5], "the same if its residues can form solids": [0.43, 16, 100, 11, 0.6, 0.23, 0.12], "Ni from the precursor alone, if its residues can form solids, and its carbon graphite, with no barrier": [0.35, 13, 120, 11, 0.6, 0.23, 0.12], "atoms from Al(C2H5)3 alone, in one dose after a long exposure of the clean face": [0.73, 22, 250, 200, 710, 2300, 5100], "still_changing_in_the_last_cycle": "75, 125 to 275, 325 to 425 and 475 °C", "earlier_cycles_that_did_grow_where_the_last_doesn't,_if_ten_or_more": {"125 °C": 37, "150 °C": 76}, "C left in broken ligands by its first dose": [2.2, 3.2, 3.0, 3.9, 4.4, 5.2, 5.2], "at_50_°C_where_the_cycles_give_no_growth": {"left_on_each_nm2": {"Ni*": 5.7, "Al(C2H5)*": 4.7, "Ni(CO)*": 4.0, "O*": 1.5}, "most_limiting_step": "Ni(CO)* → Ni* + CO*, in the dose and purge of Al(C2H5)3. Its barrier on the bare face is 1.06 eV. Made ten times faster both ways, it raises the growth a few cycles later from 0.0071 to 0.26, the most of 8 tried that pile up no residue. Over the last 20 of 200 more cycles the mean growth is 0.11 with that haste, and 0.023 without. It makes a bare adatom, which real growth may not need."}}, "RPBE": {"outcomes": {"50 to 100 °C": "no growth of NiAl, with solid C favoured", "125 °C": "growth, with solid C favoured; the co-reactant by itself, from the clean face, goes on depositing its own metal", "150 °C": "self-limited growth, with solid C favoured", "175 °C": "self-limited growth, off the film's composition, with solid C favoured", "200 °C": "growth, off the film's composition, with solid C favoured; the co-reactant by itself, from the clean face, goes on depositing its own metal", "225 °C": "unlimited growth, off the film's composition, with solid C favoured; the co-reactant by itself, from the clean face, goes on depositing its own metal", "250 to 325 °C": "unlimited growth, off the film's composition, with solid C favoured; the co-reactant by itself, from the clean face, goes on depositing its own metal; the precursor by itself deposits more if its residues can form Ni3C (which is unstable to its elements at 300 °C, and so stands for an impure film)", "350 to 650 °C": "unlimited growth, off the film's composition, with solid C favoured; the co-reactant by itself, from the clean face, goes on depositing its own metal"}, "°C": [100, 150, 200, 250, 300, 350, 400], "Ni in a cycle": [0.046, 0.54, 0.37, 0.55, 0.86, 0.63, 0.4], "Al in a cycle": [0.0056, 0.7, 0.68, 4.8, 12, 14, 17], "Ni from the precursor alone, with no sink for its carbon": [0, 0, 0.029, 0.33, 0.5, 0.4, 0.4], "the same if its residues can form solids": [0, 0, 0.031, 0.41, 1.1, 0.3, 0.25], "Ni from the precursor alone, if its residues can form solids, and its carbon graphite, with no barrier": [0, 0.023, 0.021, 0.056, 0.14, 0.26, 0.21], "atoms from Al(C2H5)3 alone, in one dose after a long exposure of the clean face": [0.1, 0.02, 0.48, 6.7, 12, 14, 17], "still_changing_in_the_last_cycle": "75 to 100, 150 to 175 and 300 to 425 °C", "C left in broken ligands by its first dose": [1.5, 1.6, 1.7, 1.9, 1.9, 1.8, 1.7], "at_100_°C_where_the_cycles_give_no_growth": {"left_on_each_nm2": {"Ni*": 12, "Al(C2H5)*": 4.7, "Ni(CO)*": 2.5, "O*": 1.5}, "most_limiting_step": "None was confirmed. Making Ni(CO)* → Ni* + CO* ten times faster both ways raises the growth a few cycles later from 0.043 to 0.14, the most of 14 tried that pile up no residue, but that gain fades. Over the last 20 of 200 more cycles the mean growth is 0.0041 with that haste, and 0.0091 without. No other step was followed so long."}}, "rev-vdW-DF2, if every adsorbate crowds every other": {"50 to 100 °C": "no growth of NiAl, with solid C favoured", "125 °C": "unlimited growth, off the film's composition, with solid C favoured; the precursor by itself deposits more if its residues can form Ni3C (which is unstable to its elements at 300 °C, and so stands for an impure film)", "150 to 225 °C": "unlimited growth, with solid C favoured; the precursor by itself deposits more if its residues can form Ni3C (which is unstable to its elements at 300 °C, and so stands for an impure film)", "250 to 275 °C": "unlimited growth, off the film's composition, with solid C favoured; the precursor by itself deposits more if its residues can form Ni3C (which is unstable to its elements at 300 °C, and so stands for an impure film)", "300 °C": "unlimited growth, off the film's composition, with solid C favoured", "325 °C": "unlimited growth, off the film's composition, with solid C favoured; the co-reactant by itself, from the clean face, goes on depositing its own metal", "350 to 500 °C": "unlimited growth, off the film's composition; the co-reactant by itself, from the clean face, goes on depositing its own metal", "525 °C": "unlimited growth; the co-reactant by itself, from the clean face, goes on depositing its own metal", "550 °C": "unlimited growth, off the film's composition; the co-reactant by itself, from the clean face, goes on depositing its own metal", "575 to 650 °C": "unlimited growth, off the film's composition, with solid C favoured; the co-reactant by itself, from the clean face, goes on depositing its own metal"}}, "one_simulated_cycle": {"about": "Cycle 100 of rev-vdW-DF2's simulation at 100 °C, on each nm². Only the largest amounts are given.", "doses": [{"dose": "Ni(CO)4", "gases_given_off_less_taken_up": {"CO(g)": 2.6, "Ni(CO)4(g)": -0.76, "H2(g)": 0.26, "Al(C2H5)3(g)": 0.014}, "left_after_its_purge": {"Al(C2H5)*": 4.7, "H*": 3.3, "O*": 2.7, "C*": 2.7, "Ni(CO)*": 2.5, "Al*": 2.0}, "change_in_solids": {"NiAl(s)": 0.63, "Ni2Al3(s)": -0.3, "Ni3Al4(s)": 0.083}}, {"dose": "Al(C2H5)3", "gases_given_off_less_taken_up": {"C2H4(g)": 3.1, "H2(g)": 1.2, "Al(C2H5)3(g)": -1.1, "CO(g)": 0.49, "C2H6(g)": 0.097}, "left_after_its_purge": {"Al(C2H5)*": 4.7, "H*": 3.8, "O*": 2.7, "C*": 2.7, "Al*": 2.1, "Ni(CO)*": 2.0}, "change_in_solids": {"NiAl(s)": -0.55, "Ni2Al3(s)": 0.53}}]}, "simulated_window_up_to_400_°C": {"rev-vdW-DF2": "none", "r²SCAN+rVV10": "none", "optB88-vdW": "none", "RPBE": "none", "agreement": "No functional has one.", "rev-vdW-DF2, if every adsorbate crowds every other": "none", "self-limited growth, without the window's other conditions": {"rev-vdW-DF2": "none", "r²SCAN+rVV10": "none", "optB88-vdW": "75 °C", "RPBE": "150 to 175 °C"}}}